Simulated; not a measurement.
{"formula": "Tl2GeO3", "space_group": "Cmc2_1", "property": "relaxed structure and formation energy", "method": {"name": "r²SCAN+rVV10", "program": "our DFT code", "known_error": "On layered crystals in our tests, it missed measured formation enthalpies by 0.08 eV per atom and volumes by 1.9% on average. Its competing phases and elements may have used any of our builds. Put on one zero, their energies agreed within 0.13 meV per atom in nine of ten, but about one magnetic run in fifty ended in another state."}, "notes": ["A learned potential took the relaxation's first steps, and DFT finished it. No distortion of lower symmetry was looked for, except any that an order of spins or orbitals brings, so the crystal may be unstable against one.", "The values with spin–orbit coupling rest on a further run, with no atom moved. All the others leave it out. In our tests on six compounds, our DFT code and VASP differed by 0.01 eV per atom on average in the coupling's effect on the formation energy.", "The hull is built from a list of measured and predicted phases of these elements, in the same method. Most of those were relaxed by a learned potential and then loosely by DFT, which in a few left the potential's cell as it was.", "Without spin–orbit coupling, which lowers free atoms of Tl, Pb, Bi and Po, the cohesive energy is too high.", "A label such as O1 counts that element's sites, in the structure's order.", "The formation energy is relative to hcp Tl, diamond Ge and O₂ molecules.", "The gap in r²SCAN+rVV10 is typically 20 to 30% too narrow, by our tests.", "With spin–orbit coupling a gap in r²SCAN+rVV10 is usually too narrow, so it needn't be nearer the real one than the gap without."], "values": {"formation_energy_eV_per_atom": -1.347, "energy_above_hull_meV_per_atom": 5, "cohesive_energy_eV_per_atom": 4.23, "band_gap_eV": 2.75, "gap_is_direct": false, "least_direct_gap_eV": 3.0, "density_g_per_cm3": 8.24, "volume_Å3_per_atom": 17.77, "magnetic_order": "none", "formation_energy_with_spin_orbit_eV_per_atom": -1.297, "band_gap_with_spin_orbit_eV": 2.62, "least_direct_gap_with_spin_orbit_eV": 2.88, "dimensions_of_bonding": 2, "is_polar": true, "nearest_neighbours_Å": {"Ge–O": 1.72, "Tl–O": 2.49}, "neighbours": {"Tl": "4 O at 2.49 to 2.89 Å [TlO₄, all to one side, with angles of 61 to 134°; 1 more O at 3.35 Å]", "Ge": "4 O (2 at 1.72 and 2 at 1.82 Å) [GeO₄ tetrahedron, angles 101 to 126°]", "O1": "2 Ge at 1.82 Å (125° apart) and 2 Tl at 2.73 Å", "O2": "1 Ge at 1.72 Å and 3 Tl (1 at 2.49, 1 at 2.51 and 1 at 2.89 Å)"}, "shortest_distances_of_other_pairs_Å": {"Ge–Ge": 3.22, "Tl–Ge": 3.49, "Tl–Tl": 3.55}, "lowest_mixture_of_other_formulas": [{"formula": "Tl8Ge5O14", "space_group": "R-3c", "share_of_atoms": 0.643, "formation_energy_eV_per_atom": -1.421, "structure_is_from": "the Materials Project"}, {"formula": "Tl6Ge2O7", "space_group": "P-3", "share_of_atoms": 0.357, "formation_energy_eV_per_atom": -1.228, "structure_is_by_analogy": true}], "energy_above_that_mixture_meV_per_atom": 5}, "structure": {"cell": {"a": 15.746, "b": 5.45, "c": 4.971}, "sites": [["Tl", "8b", 0.1617, 0.2326, 0], ["Ge", "4a", 0, 0.3117, 0.4709], ["O", "4a", 0, 0.3814, 0.1136], ["O", "8b", 0.0971, 0.1826, 0.542]], "relaxed_in": "r²SCAN+rVV10", "before_relaxation": {"source": "a calculated one from the Alexandria database", "space_group": "Cmc2_1", "cell": {"a": 16.323, "b": 5.822, "c": 5.137}, "sites": [["Tl", "8b", 0.1536, 0.2172, 0], ["Ge", "4a", 0, 0.3203, 0.4783], ["O", "4a", 0, 0.3915, 0.1272], ["O", "8b", 0.0941, 0.191, 0.5416]]}}, "notes_on_the_results": {"notes": ["Through its 4 O, Tl shares edges with 2 Tl and 1 Ge, and corners with 3 Tl (Tl–O–Tl 134 to 138°) and 3 Ge. Through its 4 O, Ge shares edges with 2 Tl, and corners with 6 Tl and 2 Ge (Ge–O–Ge 125°).", "The strongest bonds, judged by their lengths, form layers, and the shortest contact between those is Tl–Tl at 3.73 Å.", "Learned potentials relaxed some other structures of this formula and put them higher, and DFT didn't calculate them. The nearest is in space group Pnma, and is estimated to lie about 65 meV per atom higher.", "The relaxed crystal is itself among the listed phases, one from Alexandria.", "No moments survive from a start with parallel spins.", "The band gap is indirect, from a point near k = (0, 0, 0.4) to Γ. The least direct gap lies at Γ. Here k is in the reciprocal axes of the conventional cell."]}, "run_times": {"relaxation_and_ground_state": ["The learned potential PET-MAD, first guess at the structure, which DFT may not use (12 atoms): 10 s on 4 vCPUs (Intel Xeon).", "Our DFT code, r²SCAN+rVV10 single point, 2 runs (12 atoms): 10 s (32 k-points) and 13 s (36 k-points, spin-polarised) on 4 vCPUs (Intel Xeon).", "Our DFT code, r²SCAN+rVV10 relaxation (12 atoms, 36 k-points, 7 steps): 17 s on 4 vCPUs (Intel Xeon).", "Our DFT code, r²SCAN+rVV10 relaxation (12 atoms, 200 k-points, 2 steps): 8 s on 16 vCPUs (AMD EPYC).", "Our DFT code, r²SCAN+rVV10 single point with band energies (12 atoms, 48 k-points, bands at 66 k-points): 6 s on 16 vCPUs (AMD EPYC).", "Our DFT code, r²SCAN+rVV10 single point with band energies (12 atoms, 48 k-points, bands at 22 k-points): 19 s on 4 vCPUs (Intel Xeon).", "Our DFT code, r²SCAN+rVV10+SOC single point with band energies, 2 runs (12 atoms, 32 k-points): 8 s (bands at 11 k-points) and 21 s (with a search for the band edges over many further k-points) on 16 vCPUs (AMD EPYC).", "Together these used 16 vCPU-minutes."]}}